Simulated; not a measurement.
{"formula": "YAu2", "space_group": "I4/mmm", "property": "relaxed structure and ground state", "method": {"name": "B3LYP", "program": "dft", "in_general": "The crystal is relaxed with density functional theory in a plane-wave PAW code, using B3LYP, a hybrid functional that was fitted to molecules, with a fifth of exact exchange, with spin. DFT starts from a learned potential's guess (PET-MAD or PET-OMat) where that lies near the starting structure, and from the starting structure too where the guess goes far. A few collinear magnetic orders are tried wherever a moment survives, and the relaxation keeps the starting symmetry unless such an order lowers it. All this is at 0 K, for perfectly ordered crystals, without zero-point energy, spin–orbit coupling, a Hubbard U or long-range dispersion forces. Here r²SCAN relaxes each crystal first and searches its magnetic orders. B3LYP then relaxes it again on a coarser k-mesh, and its energy is corrected to the usual mesh by the change that r²SCAN shows between the two. In HSE06, where we tested it, that leaves an error of about 2 meV per atom in an insulator, and up to 20 in a metal. Where both functionals give a crystal no moments and a gap of over 0.15 eV, and r²SCAN shows that the coarser mesh displaces its structure, that is corrected in the same way."}, "notes": ["B3LYP began from r²SCAN's result, and ran on a coarser k-mesh. Its energy is corrected to the usual mesh by the change that r²SCAN shows between the two, which in a metal leaves it uncertain by 5 to 20 meV per atom."], "structure": {"cell": {"a": 3.804, "c": 9.129}, "sites": [["Y", "2a", 0, 0, 0], ["Au", "4e", 0, 0, 0.3367]], "relaxed_in": "B3LYP", "starting_structure": "a calculated one from the Materials Project", "before_relaxation": {"space_group": "I4/mmm", "cell": {"a": 3.723, "c": 9.031}, "sites": [["Y", "2a", 0, 0, 0], ["Au", "4e", 0, 0, 0.3349]]}}, "values": {"volume_Å3_per_atom": 22.02, "density_g_per_cm3": 12.14, "formation_energy_eV_per_atom": -0.997, "band_gap_eV": 0.0, "magnetic_order": "none"}, "notes_on_the_results": {"notes": ["Relaxed YAu₂: space group I4/mmm, 3 atoms in the primitive cell, 22.02 Å³ per atom, 12.14 g/cm³", "Neighbours: Y has 10 Au (2 at 3.07 and 8 at 3.08 Å). Au has 5 Au (1 at 2.98 and 4 at 3.12 Å) and 5 Y (1 at 3.07 and 4 at 3.08 Å). The shortest Y–Y distance is 3.80 Å.", "Formation energy: −0.997 eV per atom, from hcp Y (space group P6_3/mmc, antiferromagnetic in the lowest state that our search found in B3LYP, unlike the real metal) and fcc Au (space group Fm-3m).", "Magnetism: no moments. No lower state with moments came from a search in r²SCAN.", "r²SCAN had relaxed the crystal to 20.87 Å³ per atom.", "Band gap (B3LYP): none, so it is a metal."]}, "run_times": {"this_calculation": ["r²SCAN single point, 6 runs (3 atoms): from 3 s (147 k-points, spin-polarised) to 7 s (3,200 k-points) on 4 vCPUs, summing to 28 s.", "r²SCAN relaxation, 2 runs (3 atoms, 4 steps): 6 s (576 k-points) and 23 s (3,888 k-points) on 4 vCPUs (Intel Xeon 6975P-C).", "B3LYP relaxation (3 atoms, 432 k-points, 5 steps): 3.0 min on 16 vCPUs (Intel Xeon).", "Together these used 52 vCPU-minutes."]}}